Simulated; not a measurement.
{"material": "PtSi on ZnO(000-1)", "family": "contacts to zinc oxide and gallium oxide", "design": {"semiconductor": "ZnO", "face": "(000-1)", "contact": "PtSi"}, "name": "PtSi on ZnO(000-1)", "semiconductor": "ZnO", "semiconductor_face": "(000-1)", "contact": "PtSi", "contact_structure": "MnP type", "contact_space_group": "Pnma", "spin": "none, so any magnetic order is left out", "terminating_element": null, "segregated_element": null, "method": "Periodic cells of alternating semiconductor and contact, each with two interfaces and its own orientation of the contact, which takes the strain. The learned potential PET-MAD chose each cell's endings and arrangement. Our DFT code then relaxed all but the semiconductor's middle in r²SCAN (PAW, 480 eV). A barrier joins r²SCAN's Fermi level to the bulk's HSE06 band edges through the electrostatic potential in that middle, with spin–orbit coupling in the valence edge. It is the named face's, and the interface energy is the mean of that face's and the opposite one's. The interface energy is against the bulk semiconductor and the strained contact, whose strain energy is the learned potential's, at the chemical potentials given, which are in the middle of any range that is left free, and against the pure element for any added atoms. That with no reservoir has each cell at the potentials that favour it least, of those that the two crystals allow. A relaxation has settled once its forces are under 0.12 eV/Å and the next step promises under 0.03 eV, or once they are under 0.35 eV/Å and two steps have gained under 0.03 eV.", "check_against_measurements": {"summary": "This method failed its comparison with measurements on such contacts. Against published electron barriers of 28 contacts on ZnO and β-Ga₂O₃, it was 0.57 eV off (root mean square), and 0.28 eV too low on average. The difference between two contacts was 0.75 eV off, which is worse than the 0.25 eV of predicting none, as it makes barriers vary with the metal far more than measured ones do. Compounds and interface energies are unchecked. That comparison came before the search was made to favour stoichiometric faces, and a rerun of most of its cases was still worse than predicting none. The calculated gaps of ZnO and β-Ga₂O₃ are only 2.50 and 4.19 eV, against a measured 3.35 (as quoted in Allen's thesis, University of Canterbury, 2008) and 4.88 (as quoted by Mock et al., Physical Review B 96, 245205, 2017), so hole barriers are probably too low. So these values are this method's, and aren't known to be a real contact's.", "properties": {}}, "notes": ["on this polar face the barrier is rough, as the potential's slope in the semiconductor's middle is followed in a straight line to the face", "every interface is clean and at 0 K; the search lets the outer 3 to 4 Å of each crystal mix, which for a reactive metal can take up most or all of the contact, as that may be only 11 Å thick", "the search is short and can miss the lowest arrangement, and the barriers have no image lowering or band bending", "the k-mesh is shifted to leave out the zone's centre, so states at a band's very edge aren't sampled; a negative barrier means that the Fermi level lies in the band, and its size is rough", "VASP supplied the band edges' small steps from the k-mesh to the true extrema, and the spin–orbit shift", "in choosing the cells, any more or less O than a stoichiometric face has was priced at whichever end of the semiconductor's range of chemical potentials favours it least", "the search could add or remove outer atoms, so the element that meets the contact needn't be the one that usually ends this face"], "caution": "Some of these results are doubtful; see the notes after them.", "electron_barrier_eV": 0.25, "hole_barrier_eV": 2.25, "hse06_band_gap_eV": 2.5, "interface_energy_J_per_m2": -0.39, "interface_energy_with_no_reservoir_J_per_m2": 0.64, "values_are": "means over the cells", "cells_without_a_result": 0, "barrier_standard_error_eV": 0.27, "barrier_standard_error_is": "from the 0.27 eV by which such a contact's cells usually scatter", "chemical_potentials_against_the_elements_eV": {"Zn": -1.64, "O": -1.64, "Pt": -0.69, "Si": -0.69}, "cells": [{"contact_face": "(011)", "contact_strains_percent": [-0.1, -6.9], "area_angstrom2": 36.3, "formula": "O36Pt16Si14Zn34", "electron_barrier_eV": 0.25, "hole_barrier_eV": 2.25, "interface_energy_J_per_m2": -0.39, "rough_electron_barrier_at_the_opposite_face_eV": -0.37, "k_mesh": [6, 4, 1], "largest_force_eV_per_angstrom": 0.098, "relaxation_settled": true, "thickest_mixed_layer_angstrom": 0.8, "contact_atoms": 30, "contact_atoms_over_3.6_angstrom_from_the_semiconductors": 18, "structure_from_the_learned_potential": {"lattice_angstrom": [[4.858, 2.805, 0.0], [-3.239, 5.61, 0.0], [-0.372, -1.231, 35.577]], "species": ["Si", "Si", "Si", "Si", "Pt", "Pt", "Pt", "Pt", "Zn", "Zn", "Si", "Zn", "O", "O", "O", "O", "O", "Zn", "Zn", "Zn", "Zn", "O", "O", "O", "Zn", "Zn", "Zn", "Zn", "O", "O", "O", "O", "Zn", "Zn", "Zn", "Zn", "O", "O", "O", "O", "Zn", "Zn", "Zn", "Zn", "O", "O", "O", "O", "Zn", "Zn", "Zn", "Zn", "O", "O", "O", "O", "Zn", "Zn", "Zn", "Zn", "O", "O", "O", "O", "Zn", "Zn", "Zn", "Zn", "O", "O", "O", "O", "Si", "Zn", "Zn", "O", "O", "O", "Zn", "O", "Pt", "Pt", "Pt", "Pt", "Si", "Si", "Si", "Si", "Pt", "Pt", "Pt", "Pt", "Si", "Si", "Si", "Si", "Pt", "Pt", "Pt", "Pt"], "cartesian_positions_angstrom": [[2.249, 4.949, -15.063], [4.365, 2.402, -14.998], [-0.268, 5.31, -14.154], [0.871, 2.191, -13.944], [-1.208, 3.034, -13.109], [3.082, 1.788, -12.997], [-2.406, 5.613, -13.145], [1.418, 4.28, -12.942], [-0.053, 5.598, -10.995], [1.626, 2.742, -10.907], [-1.622, 2.809, -10.752], [-3.31, 5.624, -10.838], [3.312, 4.067, -10.076], [1.844, 6.357, -10.133], [-0.296, 3.657, -10.105], [-1.609, 6.552, -10.099], [1.616, 8.405, -7.551], [-0.023, 3.745, -8.093], [-1.613, 6.549, -8.134], [1.641, 6.527, -8.098], [3.245, 3.778, -8.057], [1.618, 2.825, -7.55], [0.011, 5.617, -7.535], [-1.616, 2.821, -7.446], [-1.618, 2.811, -5.468], [-0.001, 5.616, -5.527], [0.003, 0.0, -5.534], [1.619, 2.807, -5.534], [1.611, 6.555, -4.916], [1.616, 0.939, -4.931], [3.24, 3.732, -4.923], [0.013, 3.751, -4.917], [1.619, 6.545, -2.929], [1.619, 0.935, -2.929], [3.239, 3.74, -2.929], [0.0, 3.74, -2.929], [-1.619, 2.805, -2.296], [0.0, 5.61, -2.296], [0.0, 0.0, -2.296], [1.619, 2.805, -2.296], [-1.619, 2.805, -0.316], [0.0, 5.61, -0.316], [0.0, 0.0, -0.316], [1.619, 2.805, -0.316], [1.619, 6.545, 0.316], [1.619, 0.935, 0.316], [3.239, 3.74, 0.316], [0.0, 3.74, 0.316], [1.619, 6.545, 2.296], [1.619, 0.935, 2.296], [3.239, 3.74, 2.296], [0.0, 3.74, 2.296], [-1.619, 2.805, 2.929], [0.0, 5.61, 2.929], [0.0, 0.0, 2.929], [1.619, 2.805, 2.929], [-1.632, 2.797, 4.891], [-0.008, 5.615, 4.893], [0.01, 0.0, 4.888], [1.622, 2.788, 4.899], [1.619, 6.545, 5.56], [1.617, 0.926, 5.568], [3.245, 3.738, 5.552], [-0.009, 3.734, 5.519], [0.053, 3.778, 7.457], [3.276, 3.652, 7.498], [1.55, 6.604, 7.508], [-1.639, 6.512, 7.546], [1.618, 2.8, 8.082], [0.004, 5.599, 8.151], [3.225, 5.61, 8.186], [-3.234, 5.602, 8.257], [3.24, 5.591, 9.866], [1.613, 2.853, 10.069], [0.042, 5.542, 10.158], [-0.243, 3.559, 10.305], [3.21, 4.02, 10.323], [1.882, 6.357, 10.393], [0.008, 0.01, 10.336], [-1.531, 6.6, 10.561], [-1.384, 6.862, 12.76], [2.458, 5.641, 13.067], [0.0, 4.179, 13.119], [4.366, 2.743, 13.3], [2.17, 3.41, 13.708], [0.426, 6.256, 14.125], [1.009, 1.024, 14.924], [-1.324, 3.445, 15.032], [1.758, 7.501, 16.118], [0.99, 3.215, 15.829], [3.661, 4.289, 16.533], [-0.402, 5.604, 16.339], [1.803, 5.406, 17.375], [2.702, 2.217, 17.208], [-2.197, 5.034, 18.331], [0.113, 2.588, 18.206], [4.167, 3.412, 19.526], [0.103, 4.782, 19.074], [2.771, 5.813, 19.712], [1.954, 1.568, 19.404]]}, "structure_relaxed_in_r2scan": {"lattice_angstrom": [[4.858, 2.805, 0.0], [-3.239, 5.61, 0.0], [0.122, -1.541, 35.665]], "species": ["Si", "Si", "Si", "Si", "Pt", "Pt", "Pt", "Pt", "Zn", "Zn", "Si", "Zn", "O", "O", "O", "O", "O", "Zn", "Zn", "Zn", "Zn", "O", "O", "O", "Zn", "Zn", "Zn", "Zn", "O", "O", "O", "O", "Zn", "Zn", "Zn", "Zn", "O", "O", "O", "O", "Zn", "Zn", "Zn", "Zn", "O", "O", "O", "O", "Zn", "Zn", "Zn", "Zn", "O", "O", "O", "O", "Zn", "Zn", "Zn", "Zn", "O", "O", "O", "O", "Zn", "Zn", "Zn", "Zn", "O", "O", "O", "O", "Si", "Zn", "Zn", "O", "O", "O", "Zn", "O", "Pt", "Pt", "Pt", "Pt", "Si", "Si", "Si", "Si", "Pt", "Pt", "Pt", "Pt", "Si", "Si", "Si", "Si", "Pt", "Pt", "Pt", "Pt"], "cartesian_positions_angstrom": [[1.898, 4.748, -15.186], [3.969, 2.104, -15.103], [-0.572, 5.073, -14.264], [0.52, 1.945, -13.761], [-1.501, 2.836, -13.105], [2.769, 1.51, -13.117], [-2.746, 5.327, -13.227], [1.134, 4.104, -13.037], [-0.014, 5.549, -11.037], [1.709, 2.753, -10.972], [-1.641, 2.797, -10.775], [-3.214, 5.736, -10.879], [3.315, 4.039, -10.087], [1.811, 6.294, -10.128], [-0.35, 3.653, -10.095], [-1.538, 6.582, -10.097], [1.619, 8.396, -7.558], [-0.034, 3.737, -8.132], [-1.599, 6.549, -8.153], [1.64, 6.512, -8.14], [3.243, 3.772, -8.088], [1.612, 2.826, -7.542], [0.013, 5.604, -7.519], [-1.619, 2.809, -7.437], [-1.618, 2.807, -5.476], [0.002, 5.611, -5.536], [0.003, -0.005, -5.556], [1.617, 2.806, -5.546], [1.612, 6.553, -4.905], [1.615, 0.936, -4.924], [3.243, 3.725, -4.913], [0.012, 3.746, -4.904], [1.619, 6.545, -2.929], [1.619, 0.935, -2.929], [3.239, 3.74, -2.929], [0.0, 3.74, -2.929], [-1.619, 2.805, -2.296], [0.0, 5.61, -2.296], [0.0, 0.0, -2.296], [1.619, 2.805, -2.296], [-1.619, 2.805, -0.316], [0.0, 5.61, -0.316], [0.0, 0.0, -0.316], [1.619, 2.805, -0.316], [1.619, 6.545, 0.316], [1.619, 0.935, 0.316], [3.239, 3.74, 0.316], [0.0, 3.74, 0.316], [1.619, 6.545, 2.296], [1.619, 0.935, 2.296], [3.239, 3.74, 2.296], [0.0, 3.74, 2.296], [-1.619, 2.805, 2.929], [0.0, 5.61, 2.929], [0.0, 0.0, 2.929], [1.619, 2.805, 2.929], [-1.629, 2.807, 4.904], [-0.001, 5.63, 4.915], [0.01, 0.014, 4.904], [1.631, 2.805, 4.916], [1.628, 6.558, 5.543], [1.618, 0.942, 5.54], [3.248, 3.753, 5.545], [-0.006, 3.744, 5.499], [0.054, 3.786, 7.454], [3.294, 3.668, 7.524], [1.571, 6.654, 7.52], [-1.66, 6.535, 7.552], [1.622, 2.822, 8.066], [0.006, 5.626, 8.07], [3.236, 5.627, 8.157], [-3.227, 5.632, 8.249], [3.229, 5.623, 9.842], [1.623, 2.866, 10.066], [0.04, 5.607, 10.068], [-0.249, 3.609, 10.247], [3.208, 4.056, 10.311], [1.865, 6.386, 10.33], [0.008, 0.028, 10.629], [-1.498, 6.632, 10.609], [-1.408, 6.8, 12.866], [2.632, 5.388, 13.089], [0.145, 3.928, 13.002], [4.382, 2.624, 13.343], [2.197, 3.252, 13.943], [0.544, 6.044, 13.945], [1.157, 0.792, 15.036], [-1.035, 3.28, 14.983], [1.985, 7.139, 16.215], [1.158, 2.968, 16.2], [3.851, 3.926, 16.18], [-0.216, 5.354, 16.148], [2.058, 5.023, 17.366], [3.034, 1.877, 17.252], [-2.029, 4.607, 18.421], [0.044, 1.97, 18.251], [4.378, 2.893, 19.798], [0.312, 4.309, 18.917], [2.964, 5.311, 19.763], [2.143, 1.112, 19.26]]}}], "notes_on_the_results": {"notes": ["in cell 1 one or more of the contact's atoms have at least four O neighbours, as in their oxide, which the mixed layer's thickness can miss; the barrier is that of this reacted interface", "at electron barriers under 0.37 eV the Fermi level is inside r²SCAN's own conduction band, whose electrons may hold the barrier up", "a negative interface energy may mean that the two crystals gain by reacting, or may come from where a free chemical potential was put in its range. The barrier is that of the arrangements found, and another search could give a different one", "the search could add or remove atoms at the chemical potentials given, as if from a reservoir, and the interface energy includes what that gained; had the two crystals been their only source, with pure elements left over, the same cells would give 0.64 J/m², or less if those elements reacted in turn"]}, "run_times": ["structure search with the learned potential PET-MAD, 2 runs (100 to 106 atoms): 348 to 493 s each on 16 vCPUs (AMD EPYC, Intel Xeon).", "r²SCAN relaxation in our DFT code (100 atoms): 299 s on 16 vCPUs (AMD EPYC).", "r²SCAN single point in our DFT code (100 atoms): 240 s on 16 vCPUs (AMD EPYC)."]}